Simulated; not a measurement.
{"formula": "HfFeH3", "space_group": "Cmcm", "property": "magnetic ground state among collinear orders", "method": {"name": "r²SCAN", "program": "dft", "known_error": "On insulators without a U in our tests, it told rightly whether a magnet has a net moment or is an antiferromagnet in 124 of 135, missed measured ordered moments by 0.4 μB on average, and gave an order to 9 of 22 that really have none. Its competing phases and elements may have used any of our builds. Put on one zero, their energies agreed within 0.13 meV per atom in nine of ten, but about one magnetic run in fifty ended in another state."}, "notes": ["The moments are spins alone, and a site's is that within a sphere whose radius is about 0.4 of its atom's shortest bond.", "The values with spin–orbit coupling rest on a further run, with no atom moved and the spins started along c. All the others leave it out.", "r²SCAN puts the magnetic metals Cr, Fe and Co too low in energy beside many of their compounds, so this crystal's energy above the hull may be too high."], "caution": "Some of these results are doubtful; see the notes after them.", "values": {"magnetic_order": "antiferromagnetic", "kind_of_order_is_decided_in_this_method": true, "net_moment_μB_per_formula_unit": 0.0, "site_moments_μB": {"Fe": [0.96, -0.96]}, "with_spin_orbit": {"sizes_of_spin_moments_μB": {"Fe": 0.96}}, "without_it_on_the_same_k_points": {"sizes_of_spin_moments_μB": {"Fe": 0.96}}, "list_of_orders": [{"order": "spins opposed in all of the Fe–Fe pairs at 2.77 Å, none at 3.42 Å and none at 4.46 Å", "energy_meV_per_magnetic_atom": -69}, {"order": "spins opposed in all of the Fe–Fe pairs at 2.77 Å, none at 3.42 Å and all at 4.46 Å", "energy_meV_per_magnetic_atom": -61}, {"order": "the ground state's order (spins opposed in all of the Fe–Fe pairs at 2.77 Å, all at 3.42 Å and half at 4.46 Å)", "energy_meV_per_magnetic_atom": -61}, {"order": "spins opposed in half of the Fe–Fe pairs at 2.77 Å, all at 3.42 Å and half at 4.46 Å", "energy_meV_per_magnetic_atom": -27}, {"order": "parallel spins", "energy_meV_per_magnetic_atom": 0}]}, "structure": {"cell": {"a": 3.486, "b": 10.333, "c": 4.307}, "sites": [["Hf", "4c", 0, 0.1254, 0.25], ["Fe", "4c", 0, 0.417, 0.25], ["H", "4c", 0, 0.9176, 0.25], ["H", "8f", 0, 0.3087, 0.5081]], "relaxed_in": "r²SCAN", "starting_structure": "a calculated one, made by putting other elements into a structure from the Materials Project or the Crystallography Open Database and relaxing it with the learned potential PET-OMat"}, "ground_state": {"method": "r²SCAN", "program": "dft", "energy_above_hull_meV_per_atom": 34}, "notes_on_the_results": {"notes": ["By their coarse meshes of k-points, the list's energies can be several meV off.", "Spins are opposed in all of the Fe–Fe pairs at 2.75 Å and in all at 3.49 Å. The spins form alternating (112) layers, 1.8 Å apart.", "This is the lowest state found from 15 collinear starts. The list's distances and energies, per Fe, are from rougher runs with fewer k-points, on the structure relaxed from parallel spins. With the two compared states relaxed and with the full k-points, this state lies 77 meV per Fe below parallel spins. The order that is lowest in the list ends 4.7 meV per Fe above this one. The list leaves out further states, from −8.0 up.", "Calculated moments can open a gap as narrow as this crystal's in one that is really a metal, as r²SCAN's do in TaSe₂, though a real gap may also be wider."]}}